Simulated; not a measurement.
{"material": "amorphous Al₆₆Si₂₀Zr₁₄ oxide", "family": "silicate glasses and oxynitrides", "design": {"base": "Al", "second": "Zr", "second_percent": 14, "third": "Si", "third_percent": 20, "fourth": null, "fourth_percent": 0, "nitrogen": 0}, "nominal_atomic_percent": {"Al": 24.72, "O": 62.55, "Si": 7.49, "Zr": 5.24}, "method": "The learned potential PET-MAD-S 1.6 cooled 6 melts of about 98 atoms (starting temperature 3200 to 4100 K) at 69 to 90 K/ps, with its pressure corrected to DFT's, to 45% of their starting temperature, and then to 300 K in a few ps. r²SCAN+rVV10 then relaxed each glass's atoms and volume at 0 K. Springs kept the hot anions from pairing. So fast a quench leaves more disorder than a real glass has, and the composition may really crystallise or unmix. VASP then calculated the cells in r²SCAN+rVV10 at one k-point, without spin. A cell counts as relaxed if no force is over 0.15 eV/Å. A learned potential proposes how the ions follow a strain or a field, and directions in which it slides are pinned. That can leave one cell's modulus a fifth too high. The moduli are Voigt's averages, an upper bound. Neighbours are counted within 1.32 times the cation's usual distance to its three nearest anions, and their means are over the cations. The mean bond length averages each kind of bond's median. The formation energy is from the elements' crystals and molecules, whose runs had their own cutoff and k-meshes, with no correction. The electrons' responses are plain r²SCAN's. The spectrum is of independent electrons on a finer mesh, with the empty bands raised by HSE06's shift. Tauc's line is fitted where α is 30,000 to 200,000 per cm, and no gap is given where it ends well below the cells' lowest transitions. The index is at 633 nm, from ε∞ in a finite field, with that spectrum's dispersion.", "check_against_measurements": {"summary": "Against measurements on dense films and bulk glasses of oxides and oxynitrides, this method's mean error, and its root-mean-square error in a change, were: density 1% low and 5% (45 cases); Young's modulus 18% low and 21% (29 cases); index 1% high and 3% (34 cases); dielectric constant κ 3% low and 37% (76 cases); Tauc gap 13% low and 23% (31 cases, and 1 with no value). Over amorphous materials of all sorts, they were 1% high and 2% for 50 bond lengths, and 1% high and 13% for 53 coordination numbers. No formation energy or thermal conductivity was compared.", "properties": {"density": {"bar": "met", "least_change_taken_as_resolved": "12%"}, "Young's modulus": {"bar": "missed, with an error in a change of 21% (23% among films), against a bar of 11% and 64% for predicting no change", "least_change_taken_as_resolved": "26%"}, "refractive index": {"bar": "missed, with an error in a change of 4.1% among films, against a bar of 3.5% and 19% for predicting no change", "least_change_taken_as_resolved": "7%"}, "dielectric constant κ": {"bar": "missed, with an error in a change of 37% (45% among films), against a bar of 15% and 90% for predicting no change", "least_change_taken_as_resolved": "45%"}, "Tauc gap": {"bar": "missed, with an error in a change of 23%, against a bar of 9% and 39% for predicting no change", "least_change_taken_as_resolved": "26%"}, "mean bond length": {"bar": "missed, with an error in a change of 2.7% among films, against a bar of 2% and 22% for predicting no change", "least_change_taken_as_resolved": "4%"}, "mean coordination number": {"bar": "missed, with an error in a change of 13% (15% among films), against a bar of 10% and 69% for predicting no change", "least_change_taken_as_resolved": "17%"}}}, "density_g_per_cm3": {"mean": 3.381, "standard_error": 0.03, "cells": 6}, "youngs_modulus_gpa": {"mean": 130.883, "standard_error": 6.949, "cells": 6}, "refractive_index": {"mean": 1.726, "standard_error": 0.004, "cells": 4}, "static_dielectric_constant": {"mean": 9.274, "standard_error": 0.301, "cells": 4}, "tauc_gap_ev": {"mean": 5.72, "standard_error": 0.027, "cells": 4}, "mean_coordination": {"mean": 4.703, "standard_error": 0.048, "cells": 6}, "mean_bond_length_angstrom": {"mean": 1.842, "standard_error": 0.005, "cells": 6}, "formation_energy_ev_per_atom": {"mean": -3.216, "standard_error": 0.007, "cells": 6}, "reuss_lower_bound_on_youngs_modulus_gpa": 112.622, "neighbours": {"Al": {"O": {"number": 4.535, "median_distance_angstrom": 1.804}}, "O": {"Al": {"number": 1.784, "median_distance_angstrom": 1.804}, "Si": {"number": 0.486, "median_distance_angstrom": 1.638}, "Zr": {"number": 0.544, "median_distance_angstrom": 2.151}}, "Si": {"O": {"number": 4.045, "median_distance_angstrom": 1.638}}, "Zr": {"O": {"number": 6.419, "median_distance_angstrom": 2.151}}}, "spectrum": {"note": "Near and below the gap it includes the defect states that so fast a quench leaves.", "photon_energy_ev": [4.7, 5.2, 5.7, 6.2, 6.7, 7.2, 7.7, 8.2, 8.7], "epsilon_2": [0.0, 0.001, 0.017, 0.141, 0.477, 0.989, 1.336, 1.583, 1.825]}, "notes_on_the_results": {"remarks": ["HSE06's highest filled and lowest empty levels at Γ, which may be a defect's, lie 5.53, 5.39, 5.76, 5.10 eV apart in the cells. It puts the six levels on each side of the gap 1.23 eV further apart, on average, than r²SCAN does.", "Tauc's line is fitted to the cells' mean r²SCAN spectrum of independent electrons, raised by that much, where α is 30,000 to 200,000 cm⁻¹. α first reaches 10,000 cm⁻¹ at 6.00 eV and 100,000 cm⁻¹ at 6.90 eV.", "The cells' own indices are 1.725, 1.738, 1.719, 1.722, and those cells' mean density is 3.419 g/cm³."]}, "run_times": ["melt and quench on the learned potential PET-MAD-S 1.6 (with VASP's single points, to correct its pressure), 6 runs (96 to 99 atoms): 5,850 to 7,391 s each on 4 vCPUs (AMD EPYC).", "r²SCAN+rVV10 relaxation in VASP, 6 runs (96 to 99 atoms): 222 to 340 s each on 16 vCPUs (AMD EPYC, Intel Xeon).", "r²SCAN response to a field in VASP, 4 runs (96 to 99 atoms): 483 to 1,253 s each on 16 vCPUs (AMD EPYC, Intel Xeon).", "r²SCAN+rVV10 force constants in VASP, 4 runs (96 to 99 atoms): 484 to 633 s each on 16 vCPUs (AMD EPYC, Intel Xeon).", "r²SCAN+rVV10 elastic constants in VASP, 6 runs (96 to 99 atoms): 446 to 1,005 s each on 16 vCPUs (AMD EPYC, Intel Xeon).", "HSE06 levels in VASP, 4 runs (96 to 99 atoms): 153 to 202 s each on 16 vCPUs (AMD EPYC).", "r²SCAN optical spectrum in VASP, 4 runs (96 to 99 atoms): 430 to 691 s each on 16 vCPUs (AMD EPYC, Intel Xeon)."]}